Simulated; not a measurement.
{"formula": "RbNaFe2Cl8", "space_group": "C2/m", "property": "electric field gradients and quadrupole couplings", "method": {"name": "r²SCAN+U+rVV10 (U = 2.5 eV on Fe)", "program": "dft", "known_error": "In our tests on 74 crystals, none a known magnet or with a U, 83 quadrupole couplings lay typically 10% from the measured ones, but small ones can be far off, and in four salts with nearly degenerate d orbitals Fe's Mössbauer splittings were mostly 1.6 to 3 times too large."}, "notes": ["The gradients are for atoms at rest. Vzz is the tensor's principal value of largest size. A coupling is the size of eQVzz/h, for the isotope's tabulated quadrupole moment Q (Stone, IAEA, INDC(NDS)-0833, 2021). A site's number counts its element's sites in the structure's order.", "The gradients are those of the magnetic state, whose order, uneven filling of the orbitals or slight distortion can give a site a gradient or an asymmetry that the structure's symmetry forbids. Where it makes a site's atoms differ, the largest is given. An NQR line leaves out the hyperfine field of that order, which would split it.", "The remaining notes are on the crystal's structure and ground state.", "In our tests on five chlorides and bromides, the gap in r²SCAN with a U was up to 1.5 eV too narrow.", "r²SCAN+U+rVV10 can choose the wrong magnetic order, or give one to a crystal that really has none."], "values": {"sites": {"Rb": {"Vzz_1e21_V_per_m2": -4.17, "asymmetry": 0.76, "isotope": "87Rb", "quadrupole_coupling_size_MHz": 13.5, "highest_NQR_line_MHz": 7.36}, "Na": {"Vzz_1e21_V_per_m2": -0.28, "asymmetry": 0.05, "isotope": "23Na", "quadrupole_coupling_size_MHz": 0.713, "highest_NQR_line_MHz": 0.357}, "Fe": {"Vzz_1e21_V_per_m2": -1.94, "asymmetry": 0.21}, "Cl1": {"Vzz_1e21_V_per_m2": 10.4, "asymmetry": 0.2, "Vzz_axis": "towards a neighbouring Fe", "isotope": "35Cl", "quadrupole_coupling_size_MHz": 20.6, "highest_NQR_line_MHz": 10.4}, "Cl2": {"Vzz_1e21_V_per_m2": 10.1, "asymmetry": 0.09, "Vzz_axis": "towards a neighbouring Fe", "isotope": "35Cl", "quadrupole_coupling_size_MHz": 19.9, "highest_NQR_line_MHz": 9.94}, "Cl3": {"Vzz_1e21_V_per_m2": 9.94, "asymmetry": 0.06, "Vzz_axis": "towards a neighbouring Fe", "isotope": "35Cl", "quadrupole_coupling_size_MHz": 19.6, "highest_NQR_line_MHz": 9.82}}}, "structure": {"cell": {"a": 10.225, "b": 7.307, "c": 9.47, "beta": 99.5}, "sites": [["Rb", "2a", 0, 0, 0], ["Na", "2c", 0, 0, 0.5], ["Fe", "4i", 0.4074, 0, 0.7202], ["Cl", "4i", 0.2684, 0, 0.5172], ["Cl", "4i", 0.3194, 0, 0.9176], ["Cl", "8j", 0.0357, 0.2538, 0.7232]], "relaxed_in": "r²SCAN+U+rVV10 (U = 2.5 eV on Fe)", "starting_structure": "a calculated one from the Alexandria database"}, "ground_state": {"method": "r²SCAN+U+rVV10", "program": "dft", "energy_above_hull_meV_per_atom": 22, "magnetic_order": "antiferromagnetic"}, "notes_on_the_results": {"notes": ["By Löwdin's projections, Cl1's p orbital along the axis of Vzz holds 1.75 electrons, and the two across it 1.91 each on average; Cl2's p orbital along the axis of Vzz holds 1.75 electrons, and the two across it 1.91 each on average; Cl3's p orbital along the axis of Vzz holds 1.76 electrons, and the two across it 1.92 each on average. These counts move charge from anions to cations, so they compare only between sites with like neighbours, and to about 0.03 electron. In our tests an imbalance of under 0.2 electron followed the gradient poorly."]}, "run_times": {"this_property": ["r²SCAN+U+rVV10 single point with electric field gradients (24 atoms, 64 k-points, spin-polarised): 32 s on 16 vCPUs (AMD EPYC).", "r²SCAN+U+rVV10 single point (24 atoms, 64 k-points, spin-polarised): 2.8 min on 16 vCPUs (Intel Xeon).", "Together these used 53 vCPU-minutes."]}}